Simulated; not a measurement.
{"formula": "NbFeRh2", "space_group": "P4/mmm", "property": "magnetocrystalline anisotropy and orbital moments", "method": {"name": "r²SCAN with spin–orbit coupling, in the projected form, by second variation, summed by tetrahedra", "program": "dft", "known_error": "On 20 ferromagnetic metals in our tests, given their measured structures and orders, it had the measured easy direction for 16 and the anisotropy constant within a factor of two for 10, but another order can reverse its sign. r²SCAN has no unique form for spins that can tilt. On 60 random magnets with small cells, in the DFT code but with smearing, older PAW data and coarser k-meshes, the spin–orbit part in its multicollinear form, which we trust less, differed from the projected form's by a median of 21%, and had the other sign for 6. In the projected form, second variation came within 10% of self-consistent runs for 56 of the 58 of those that had both."}, "notes": ["The anisotropy field is 2K/M, the magnetic hardness is √(K/μ₀M²), and the bound on the energy product is for a coercivity as large as that field.", "The anisotropy is for 0 K, and includes the dipolar energy. We haven't tested the orbital moments against measurements.", "The remaining notes are on the crystal's structure and ground state.", "r²SCAN puts the magnetic metals Cr, Fe and Co too low in energy beside many of their compounds, so one that has been made can seem unstable, most of all where that element is among its competing phases.", "r²SCAN can give a metal moments that are too large, or that the real one lacks, and can choose the wrong order."], "values": {"anisotropy_constant_MJ_per_m3": 0.36, "anisotropy_energy_meV_per_magnetic_atom": 0.13, "easy_axis": "c", "direction_is_clear_of_the_k_point_error": true, "anisotropy_field_T": 1.6, "magnetic_hardness_parameter": 1.22, "bound_on_the_energy_product_kJ_per_m3": 60, "spin_magnetisation_T": 0.55, "orbital_moments_μB": {"spins along c": {"Nb": -0.01, "Fe": 0.057, "Rh": 0.01}, "spins along a": {"Nb": -0.011, "Fe": 0.053, "Rh": 0.013}}}, "structure": {"cell": {"a": 3.931, "c": 3.689}, "sites": [["Nb", "1a", 0, 0, 0], ["Fe", "1c", 0.5, 0.5, 0], ["Rh", "2e", 0, 0.5, 0.5]], "relaxed_in": "r²SCAN", "starting_structure": "a calculated one from the Alexandria database"}, "ground_state": {"method": "r²SCAN", "program": "dft", "energy_above_hull_meV_per_atom": 9, "magnetic_order": "ferromagnetic"}, "notes_on_the_results": {"notes": ["Spin–orbit coupling is added to the collinear state by second variation. In r²SCAN the spin moments within atomic spheres are Nb −0.37, Fe 2.93, Rh 0.20 μB. The magnetic atoms are taken to be those of Fe.", "The easy axis is c. Spins at right angles to it, along a, cost 0.128 meV per magnetic atom more, so K = 0.361 MJ/m³, to within about 0.043 from the k-points and how they are summed.", "In meV per magnetic atom, the energy along a less that along c is made of +0.104 from spin–orbit coupling in second variation with smearing, −0.003 from removing the smearing and +0.028 from the dipolar fields between the atoms (without a sample's shape). Half the change in each element's spin–orbit energy is Nb +0.003, Fe +0.143, Rh −0.035. That splits what two elements cause together equally between them, and would add up to the first part if second order were exact.", "Orbital moments are means over a site's atoms, projected on orthogonalised (Löwdin) atomic orbitals, in second variation, and positive where parallel to the atom's spin.", "The dipolar part is summed over the spin density of the run without spin–orbit coupling. It leaves out each atom's field on itself, taking an atom to be all the points that lie nearest to it. With touching spheres as the atoms, it would be +0.029 meV per magnetic atom, in place of +0.028.", "In its projected form, r²SCAN sees the spin density only along the direction that is being tested, so a tilt of the spins away from that direction has no exchange field.", "The finest k-mesh has 5,488 points. The directions' energies are summed on it by tetrahedra, which have no smearing but converge more slowly with the k-mesh. The density, the spin and orbital moments and the elements' shares have a Gaussian smearing of 0.1 eV. The PAW data and the cutoff, of 561 eV, are the defaults of the DFT code."]}, "run_times": {"this_property": ["r²SCAN single point (4 atoms, 686 k-points, spin-polarised): 13 s on 4 vCPUs (Intel Xeon).", "NumPy and SciPy, dipolar sum over the spin density: 2 s on 4 vCPUs (Intel Xeon).", "r²SCAN single point with force-theorem magnetic anisotropy, continued from the converged state (4 atoms, 686 k-points, 5,488-point k-mesh for the non-self-consistent bands, spin-polarised): 93 s on 4 vCPUs (Intel Xeon).", "Together these used 7.2 vCPU-minutes."]}}